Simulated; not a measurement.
{"formula": "IrIn6Ge2", "space_group": "P-62m", "property": "relaxed structure and formation energy", "method": {"name": "r²SCAN", "program": "dft", "known_error": "On alloys and other crystals with few anions or none in our tests, it missed measured formation enthalpies by 0.05 eV per atom and volumes by 1.5% on average. Its competing phases and elements may have used any of our builds. Put on one zero, their energies agreed within 0.13 meV per atom in nine of ten, but about one magnetic run in fifty ended in another state."}, "notes": ["A learned potential took the relaxation's first steps, and DFT finished it. No distortion of lower symmetry was looked for, except any that an order of spins or orbitals brings, so the crystal may be unstable against one.", "The values with spin–orbit coupling rest on a further run, with no atom moved. All the others leave it out.", "The hull is built from a list of measured and predicted phases of these elements, in the same method. Most of those were relaxed by a learned potential and then loosely by DFT, which in a few left the potential's cell as it was.", "In our tests the cohesive energies of 22 transition metals missed by 0.4 eV per atom on average, and a compound carries its elements' errors in proportion.", "The states at the Fermi level are averaged over about 0.1 eV.", "A label such as In1 counts that element's sites, in the structure's order.", "The formation energy is relative to fcc Ir, tetragonal In and diamond Ge.", "Our list of phases has no other structure of this formula, so none was compared."], "values": {"formation_energy_eV_per_atom": -0.034, "energy_above_hull_meV_per_atom": 95, "cohesive_energy_eV_per_atom": 3.29, "band_gap_eV": 0.0, "states_at_fermi_level_per_eV_per_atom": 0.29, "unenhanced_sommerfeld_coefficient_mJ_per_K2_per_mol_of_atoms": 0.69, "density_g_per_cm3": 8.57, "volume_Å3_per_atom": 22.1, "magnetic_order": "none", "formation_energy_with_spin_orbit_eV_per_atom": -0.03, "band_gap_with_spin_orbit_eV": 0.0, "states_at_fermi_level_with_spin_orbit_per_eV_per_atom": 0.31, "dimensions_of_bonding": 3, "is_polar": false, "nearest_neighbours_Å": {"Ir–In": 2.8, "In–Ge": 2.82}, "neighbours": {"Ir": "9 In (6 at 2.80 and 3 at 2.82 Å) [tricapped trigonal prism]", "In1": "1 Ir at 2.82 Å, 4 Ge at 3.12 Å and 6 In (4 at 3.24 and 2 at 3.44 Å)", "In2": "2 Ir at 2.80 Å, 2 Ge at 2.82 Å and 8 In (6 at 3.24 and 2 at 3.44 Å) [distorted cuboctahedron]", "Ge": "9 In (3 at 2.82 and 6 at 3.12 Å)"}, "lowest_mixture_of_other_formulas": [{"formula": "Ir2In9", "space_group": "P2_1/c", "share_of_atoms": 0.611, "formation_energy_eV_per_atom": -0.212, "structure_is_by_analogy": true}, {"formula": "Ge", "share_of_atoms": 0.222}, {"formula": "In", "share_of_atoms": 0.167}], "energy_above_that_mixture_meV_per_atom": 95}, "structure": {"cell": {"a": 7.42, "c": 4.172}, "sites": [["Ir", "1a", 0, 0, 0], ["In", "3f", 0.3795, 0, 0], ["In", "3g", 0.7476, 0, 0.5], ["Ge", "2d", "1/3", "2/3", 0.5]], "relaxed_in": "r²SCAN", "before_relaxation": {"source": "a calculated one from the Alexandria database", "space_group": "P-62m", "cell": {"a": 7.533, "c": 4.165}, "sites": [["Ir", "1a", 0, 0, 0], ["In", "3f", 0.3823, 0, 0], ["In", "3g", 0.7493, 0, 0.5], ["Ge", "2d", "1/3", "2/3", 0.5]]}}, "notes_on_the_results": {"notes": ["No moments survive from a start with parallel spins."]}, "run_times": {"relaxation_and_ground_state": ["The learned potential PET-MAD, first guess at the structure, which DFT may not use (9 atoms): 14 s on 4 vCPUs (AMD EPYC).", "r²SCAN single point, 4 runs (9 atoms): from 12 s (225 k-points, light settings) to 28 s (54 k-points, spin-polarised) on 4 vCPUs (Intel Xeon), summing to 86 s.", "r²SCAN relaxation (9 atoms, 225 k-points, 6 steps): 35 s on 4 vCPUs (Intel Xeon).", "r²SCAN relaxation (9 atoms, 588 k-points, 4 steps): 14 s on 16 vCPUs (Intel Xeon).", "r²SCAN single point with band energies (9 atoms, 270 k-points, bands at 120 k-points): 18 s on 16 vCPUs (Intel Xeon).", "r²SCAN single point with density of states (9 atoms, 112 k-points, 896-point k-mesh for the density of states): 25 s on 4 vCPUs (Intel Xeon).", "r²SCAN+SOC single point with density of states (9 atoms, 112 k-points, 896-point k-mesh for the density of states): 14 s on 16 vCPUs (AMD EPYC).", "Together these used 23 vCPU-minutes."]}}